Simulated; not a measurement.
{"formula": "NiHI3", "space_group": "P-1", "property": "Bader charges", "method": {"name": "r²SCAN+U+rVV10 (U = 2.4 eV on Ni), with Bader's analysis of the density", "program": "our DFT code", "known_error": "In our tests on over 100 crystals, our DFT code's and VASP's mean charges of an element differed by 0.01 e in the median, and by about 0.3 e at most, in perchlorates, where our DFT code's match a calculation with all the electrons."}, "notes": ["Sites are numbered by element in the order of the structure's list, and are given only where an element's atoms differ by 0.05 e or more.", "A Bader charge is not an oxidation state: in a salt it's usually smaller, and in an alloy it also counts how the atoms share the space.", "Our own script averages the atoms' charges, and gives any maximum of the density on a bond between two like atoms of a non-metal or metalloid to those atoms.", "The values leave out spin–orbit coupling.", "The remaining notes are on the crystal's structure and ground state.", "In our tests on five chlorides and bromides, the gap in r²SCAN with a U was up to 1.5 eV too narrow.", "With spin–orbit coupling a gap in r²SCAN+U+rVV10 is usually too narrow, so it needn't be nearer the real one than the gap without.", "r²SCAN+U+rVV10 can choose the wrong magnetic order, or give one to a crystal that really has none."], "caution": "The crystal's structure or ground state is in some doubt; see the notes after the results.", "values": {"mean_charges_e": {"Ni": 0.79, "H": 0.02, "I": -0.27}, "charges_of_unlike_sites_e": {"I1": 0.01, "I2": -0.39, "I3": -0.42}, "mean_basin_volumes_Å3": {"Ni": 12.7, "H": 6.2, "I": 40.7}}, "structure": {"cell": {"a": 4.003, "b": 7.163, "c": 10.063, "alpha": 97.3, "beta": 99.6, "gamma": 89.83}, "sites": [["Ni", "2i", 0.173, 0.0428, 0.3325], ["H", "2i", 0.2397, 0.2347, 0.0358], ["I", "2i", 0.0896, 0.3405, 0.1711], ["I", "2i", 0.2575, 0.7716, 0.5096], ["I", "2i", 0.3855, 0.1439, 0.8166]], "relaxed_in": "r²SCAN+U+rVV10 (U = 2.4 eV on Ni)", "starting_structure": "a calculated one from the Alexandria database"}, "ground_state": {"method": "r²SCAN+U+rVV10", "program": "our DFT code", "energy_above_hull_meV_per_atom": 41, "magnetic_order": "antiferromagnetic"}, "notes_on_the_results": {"notes": ["The remaining notes are on the crystal's structure and ground state.", "The crystal's relaxation moved far from the starting structure.", "The ground state's band edges weren't searched for again with spin–orbit coupling, so its gap with that may be too wide."]}, "run_times": {"this_property": ["Our DFT code, r²SCAN+U+rVV10 single point with Bader charges (20 atoms, 72 k-points, spin-polarised): 2.1 min on 16 vCPUs (Intel Xeon)."]}}